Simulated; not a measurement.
{"series": "Guests making the same hops into vacancies of amorphous Ru₅₀Zr₅₀, in which only the guest changes", "guest": "W", "host": "amorphous Ru₅₀Zr₅₀", "what": "One W atom on a site of Ru or Zr, hopping into a vacancy of that site's element beside it. A real glass needn't diffuse by vacancies, which can close up, above all when it's warm.", "method": "Plane-wave PAW DFT in our DFT code, in neutral cells at the host's own lattice, with a Gaussian smearing of 0.1 eV and no vibrational terms. r²SCAN relaxed the atoms to about 0.025 eV/Å, and ran climbing-image elastic bands to 0.06, at the one k-point (¼, ¼, ¼) and without the program's default test that a top has only one unstable direction. Its energies are single points with a search for lower electronic states, on a shifted 2×2×2 mesh, with a smooth cutoff centred on 510 eV, and are extrapolated to no smearing. PBEsol and RPBE have the same structures, scaled to the host's volume in that functional, with no relaxation or search of their own, so a very low barrier can come out negative. They start from r²SCAN's state, or for a foreign guest from V to Ni afresh, with a moment on it.", "search": "The learned potential PET-MAD-S 1.6 tried 24 random vacancies, each with up to three of its nearest like atoms. 14 stayed open at both ends of a hop with a barrier, and each took its easiest such hop. r²SCAN ran 12 of them for the host's own atom, and these are among those that it confirmed. So they aren't a fair sample of all its sites, and probably favour that atom over a guest. A guest starts from that atom's band. The potential also relaxed three bowed paths for it, and r²SCAN ran the lowest that went another way, if that was about as low. Other neighbours' hops, and the vacancy's way back round the guest, weren't tried.", "definitions": "The substitution energy is that of exchanging a host atom for the guest, with both elements as reservoirs. It and the binding count from any lower state to which the host relaxed once its atom was put back (host_settled_by_eV). A vacancy's formation energy is against its own element too. The binding is positive where the guest makes the vacancy cheaper to form. The barrier is the path's top over its start. The activation over the host's own atom is the guest's barrier, less that atom's on the same hop and less the binding. An element's reference is its crystal, relaxed in each functional: body-centred cubic W; hexagonal close-packed Ru; hexagonal close-packed Zr. A rate is (kT/h) exp(−barrier/kT), with that prefactor assumed, for a guest that is already at the start. It ignores the hop back, and so is no rate of diffusion. Neighbours lie within 0.45 Å of the sum of the two covalent radii. Charges and volumes are Bader's, and are null where the program warned of unstable basins at or beside the guest, and for Be, whose charges proved erratic. Moments are Hirshfeld's, and in a host that is otherwise no magnet a small one on the cell alone may be an artefact. atoms_near lists those within 3.6 Å of the guest, by their x, y and z from it in Å. band is at the one k-point, and gives each image's distance of the guest from its start in Å, and its energy in eV. Of the other bands, an unfinished one was usually stopped as too high, so its top is no saddle, and one to no well ends under 0.05 eV below its top. band's_warnings are the program's own codes. estimated_change_at_a_relaxed_volume_eV comes from the pressures and the bulk modulus, and isn't included in any value.", "lab_check": "This missed its check. In 14 cases in glasses of metals alone, changes between guests in the main method's mean activation over the host's own atom were set against those in measured activation energies of diffusion (Hahn et al., 1987; Dörner and Mehrer, 1991; Sharma et al., 1994; Faupel et al., 2003). They were off by a mean of 0.28 eV, or 99% of their measured size, and 3 of the 6 over 0.3 eV had the right sign. No barrier, binding, substitution energy or vacancy's energy was checked by itself.", "known_errors": "Sites differ, and one guest's barriers in one host scatter by a median 60% of their mean. A missed path leaves a barrier too high. Twice as many bowed paths from another seed moved 48 barriers by a mean of 0.000 eV (0.0% of their mean size). Going from the one k-point to the mesh moved 1309 barriers of voids and vacancies by a mean of 0.05 eV (5% of their mean size), and a 3×3×3 mesh then moved 16 voids' barriers by a mean of 0.02 eV (1% of their mean size). VASP's r²SCAN, on the same structures, differed from 23 barriers by a mean of 0.005 eV (0.5% of their mean size). The test of a top's order left 13 voids' barriers unchanged, 12 of them in metallic glasses. Three more, in trial cells of nitrides, gave no comparison, as the repeat found a lower start. No larger cell was tried.", "the_host": {"cells": "3 periodic cells with no surface, chosen from four or five for a low energy and no strong Bragg peak, though so small a cell can be partly ordered or demixed. Learned potentials quenched them from the melt (NEP89, under 1 GPa, at about 7 and 30 K/ps; PET-MAD-S 1.6 at about 50 K/ps). The learned PET-MAD-S 1.6 annealed each briefly and kept whichever of 570 or more local disturbances, swaps of unlike atoms among them, lowered it, and r²SCAN relaxed it to about zero stress. Such a glass can still settle further, and a deposited film can be more porous, less pure or crystalline.", "atoms_in_a_cell": {"Ru": 50, "Zr": 50}, "in_r²SCAN_without_spin": {"density_g_cm3": 8.82, "one_cell's_rough_bulk_modulus_GPa": 170, "states_at_the_Fermi_level_per_eV_and_atom": 0.71}}, "over_the_hops": {"on_Ru_sites": {"substitution_energy_eV": {"count": 3, "mean": {"r²SCAN": 1.46, "PBEsol": 1.25, "RPBE": 1.29}, "r²SCAN's_range": [0.75, 2.12], "r²SCAN's_standard_error": 0.39, "methods'_agreement_beyond_0.05_eV": {"on_each_member's_sign": {"agree": 3, "disagree": 0}, "on_each_pair's_order": {"agree": 3, "disagree": 0}}}, "binding_to_the_vacancy_eV": {"count": 3, "mean": {"r²SCAN": -0.41, "PBEsol": -0.39, "RPBE": -0.38}, "r²SCAN's_range": [-0.43, -0.39], "r²SCAN's_standard_error": 0.01, "methods'_agreement_beyond_0.05_eV": {"on_each_member's_sign": {"agree": 3, "disagree": 0}, "on_each_pair's_order": {"agree": 0, "disagree": 1, "too_close_to_tell": 2}}}, "barrier_eV": {"count": 3, "mean": {"r²SCAN": 1.29, "PBEsol": 1.24, "RPBE": 1.22}, "r²SCAN's_range": [0.94, 1.93], "r²SCAN's_standard_error": 0.32, "methods'_agreement_beyond_0.05_eV": {"on_each_member's_sign": {"agree": 3, "disagree": 0}, "on_each_pair's_order": {"agree": 2, "disagree": 0, "too_close_to_tell": 1}}}, "activation_over_the_host's_own_atom_eV": {"count": 3, "mean": {"r²SCAN": 0.7, "PBEsol": 0.61, "RPBE": 0.65}, "r²SCAN's_range": [0.35, 0.87], "r²SCAN's_standard_error": 0.17, "methods'_agreement_beyond_0.05_eV": {"on_each_member's_sign": {"agree": 3, "disagree": 0}, "on_each_pair's_order": {"agree": 2, "disagree": 0, "too_close_to_tell": 1}}}}, "on_Zr_sites": {"substitution_energy_eV": {"count": 1, "mean": {"r²SCAN": 1.73, "PBEsol": 1.65, "RPBE": 1.6}, "methods'_agreement_beyond_0.05_eV": {"on_each_member's_sign": {"agree": 1, "disagree": 0}}}, "binding_to_the_vacancy_eV": {"count": 1, "mean": {"r²SCAN": -0.13, "PBEsol": -0.13, "RPBE": -0.12}, "methods'_agreement_beyond_0.05_eV": {"on_each_member's_sign": {"agree": 1, "disagree": 0}}}, "barrier_eV": {"count": 1, "mean": {"r²SCAN": 0.73, "PBEsol": 0.69, "RPBE": 0.69}, "methods'_agreement_beyond_0.05_eV": {"on_each_member's_sign": {"agree": 1, "disagree": 0}}}, "activation_over_the_host's_own_atom_eV": {"count": 1, "mean": {"r²SCAN": 0.51, "PBEsol": 0.5, "RPBE": 0.48}, "methods'_agreement_beyond_0.05_eV": {"on_each_member's_sign": {"agree": 1, "disagree": 0}}}}}, "hops": [{"hop": 1, "cell": 1, "between_sites_of": "Ru", "barrier_eV": {"r²SCAN": 1.0, "PBEsol": 0.97, "RPBE": 0.94}, "end_over_start_eV": {"r²SCAN": 0.89, "RPBE": 0.87}, "substitution_energy_eV": {"r²SCAN": 0.75, "PBEsol": 0.66, "RPBE": 0.67}, "binding_to_the_vacancy_eV": {"r²SCAN": -0.39, "PBEsol": -0.26, "RPBE": -0.32}, "activation_over_the_host's_own_atom_eV": {"r²SCAN": 0.87, "PBEsol": 0.68, "RPBE": 0.75}, "barrier_of_the_host's_own_atom_eV": {"r²SCAN": 0.53, "PBEsol": 0.56, "RPBE": 0.5}, "vacancy's_formation_energy_with_no_guest_eV": {"r²SCAN": 1.42, "PBEsol": 1.46, "RPBE": 1.37}, "log10_of_the_hop's_rate_per_s": {"100 °C": {"r²SCAN": -0.7, "PBEsol": -0.3, "RPBE": 0.2, "spread": 0.9}, "400 °C": {"r²SCAN": 5.6, "PBEsol": 5.8, "RPBE": 6.1, "spread": 0.5}}, "in_r²SCAN": {"with_no_vacancy": {"distance_from_the_site_Å": 0.4, "neighbours": {"Ru": {"count": 4, "shortest_Å": 2.49, "mean_Å": 2.56}, "Zr": {"count": 8, "shortest_Å": 2.99, "mean_Å": 3.2}}, "charge_e": -0.1, "volume_Å³": 20.3, "moment_μB": 0.0}, "at_the_start": {"neighbours": {"Ru": {"count": 4, "shortest_Å": 2.49, "mean_Å": 2.76}, "Zr": {"count": 7, "shortest_Å": 2.81, "mean_Å": 3.06}}, "charge_e": -0.61, "volume_Å³": 23.7, "moment_μB": 0.0, "atoms_near": "Ru 1.81 -1.20 1.22; Ru -2.47 -0.75 -0.25; Ru -1.88 1.78 -0.98; Zr -0.95 -2.17 1.52; Zr 0.95 2.36 -1.24; Zr 1.50 1.74 1.95; Zr -1.01 -0.15 -2.92; Zr -0.52 -2.71 -1.54; Ru -0.04 -0.23 3.16; Zr 2.47 -1.61 -1.35; Zr -2.39 0.59 2.13"}, "at_the_top": {"neighbours": {"Ru": {"count": 3, "shortest_Å": 2.49, "mean_Å": 2.81}, "Zr": {"count": 6, "shortest_Å": 2.75, "mean_Å": 2.86}}, "charge_e": -0.92, "volume_Å³": 25.0, "moment_μB": 0.0, "atoms_near": "Ru -0.27 -1.82 1.68; Zr -1.66 2.11 -0.59; Zr 2.04 -0.15 1.96; Zr 2.50 -0.10 -1.36; Zr -1.02 0.92 2.49; Zr 0.62 -2.63 -0.99; Ru 0.55 2.23 -1.82; Ru 0.33 2.76 1.12; Zr -0.38 -0.26 -2.98"}, "moving_most_across_the_top": "the guest", "at_the_end": {"neighbours": {"Ru": {"count": 4, "shortest_Å": 2.51, "mean_Å": 2.79}, "Zr": {"count": 7, "shortest_Å": 2.71, "mean_Å": 3.03}}, "charge_e": -0.92, "volume_Å³": 24.0, "moment_μB": 0.0}, "jump_Å": 3.28, "neighbours_left_behind": 7, "other_atoms_that_moved_over_1_Å": [], "band": [[0.0, 0.0], [0.1, 0.07], [0.5, 0.3], [1.1, 0.82], [1.7, 0.96], [2.4, 1.0], [2.6, 0.98], [2.8, 0.93], [3.1, 0.87], [3.3, 0.83]], "moved_with_spin": false, "rise_in_the_cell's_pressure_from_start_to_top_GPa": 0.04, "estimated_change_at_a_relaxed_volume_eV": {"barrier": 0.0}}}, {"hop": 2, "cell": 1, "between_sites_of": "Ru", "barrier_eV": {"r²SCAN": 0.94, "PBEsol": 0.93, "RPBE": 0.9}, "end_over_start_eV": {"r²SCAN": 0.58, "PBEsol": 0.64, "RPBE": 0.58}, "substitution_energy_eV": {"r²SCAN": 2.12, "PBEsol": 1.86, "RPBE": 1.86}, "binding_to_the_vacancy_eV": {"r²SCAN": -0.43, "PBEsol": -0.38, "RPBE": -0.44}, "activation_over_the_host's_own_atom_eV": {"r²SCAN": 0.35, "PBEsol": 0.3, "RPBE": 0.39}, "barrier_of_the_host's_own_atom_eV": {"r²SCAN": 1.02, "PBEsol": 1.01}, "vacancy's_formation_energy_with_no_guest_eV": {"r²SCAN": 0.53, "PBEsol": 0.53, "RPBE": 0.5}, "log10_of_the_hop's_rate_per_s": {"100 °C": {"r²SCAN": 0.2, "PBEsol": 0.3, "RPBE": 0.7, "spread": 0.5}, "400 °C": {"r²SCAN": 6.1, "PBEsol": 6.2, "RPBE": 6.4, "spread": 0.3}}, "in_r²SCAN": {"with_no_vacancy": {"distance_from_the_site_Å": 0.2, "neighbours": {"Ru": {"count": 3, "shortest_Å": 2.38, "mean_Å": 2.59}, "Zr": {"count": 7, "shortest_Å": 2.77, "mean_Å": 2.94}}, "charge_e": -0.56, "volume_Å³": 21.2, "moment_μB": 0.0}, "at_the_start": {"neighbours": {"Ru": {"count": 2, "shortest_Å": 2.94, "mean_Å": 2.99}, "Zr": {"count": 7, "shortest_Å": 2.66, "mean_Å": 2.83}}, "charge_e": -1.45, "volume_Å³": 26.7, "moment_μB": 0.0, "atoms_near": "Zr -0.59 -2.51 0.68; Zr 1.76 -0.67 2.01; Zr 1.92 1.99 -0.13; Zr 1.21 -0.61 -2.50; Zr -1.49 0.35 2.40; Zr -2.49 -0.38 -1.33; Ru 2.27 -1.83 -0.34; Ru 0.59 2.18 2.04; Zr -1.55 2.63 -0.17; Ru -0.15 -2.96 -2.01"}, "at_the_top": {"neighbours": {"Ru": {"count": 3, "shortest_Å": 3.13, "mean_Å": 3.27}, "Zr": {"count": 7, "shortest_Å": 2.64, "mean_Å": 2.88}}, "charge_e": -1.47, "volume_Å³": 27.9, "moment_μB": 0.0, "atoms_near": "Zr -1.69 1.49 1.38; Zr 2.40 0.47 1.23; Zr 1.34 -2.14 -1.12; Zr -2.22 -1.69 0.03; Zr 1.91 1.08 -1.88; Zr -1.21 -0.06 -2.71; Ru 0.99 2.83 0.90; Ru -3.18 0.67 -0.67; Ru 0.80 0.70 3.20; Zr -0.57 3.04 -1.37"}, "moving_most_across_the_top": "the guest", "at_the_end": {"neighbours": {"Ru": {"count": 4, "shortest_Å": 3.07, "mean_Å": 3.21}, "Zr": {"count": 7, "shortest_Å": 2.66, "mean_Å": 2.8}}, "charge_e": -1.38, "volume_Å³": 25.7, "moment_μB": 0.0}, "jump_Å": 2.78, "neighbours_left_behind": 5, "other_atoms_that_moved_over_1_Å": [], "band": [[0.0, 0.0], [0.3, 0.19], [0.8, 0.51], [1.5, 0.89], [2.0, 1.0], [2.5, 0.82], [2.8, 0.52]], "moved_with_spin": false, "rise_in_the_cell's_pressure_from_start_to_top_GPa": -0.09, "estimated_change_at_a_relaxed_volume_eV": {"barrier": 0.0}}}, {"hop": 3, "cell": 2, "between_sites_of": "Zr", "barrier_eV": {"r²SCAN": 0.73, "PBEsol": 0.69, "RPBE": 0.69}, "end_over_start_eV": {"r²SCAN": -0.19, "PBEsol": -0.24, "RPBE": -0.18}, "substitution_energy_eV": {"r²SCAN": 1.73, "PBEsol": 1.65, "RPBE": 1.6}, "binding_to_the_vacancy_eV": {"r²SCAN": -0.13, "PBEsol": -0.13, "RPBE": -0.12}, "activation_over_the_host's_own_atom_eV": {"r²SCAN": 0.51, "PBEsol": 0.5, "RPBE": 0.48}, "barrier_of_the_host's_own_atom_eV": {"r²SCAN": 0.35, "PBEsol": 0.32, "RPBE": 0.33}, "vacancy's_formation_energy_with_no_guest_eV": {"r²SCAN": 3.12, "PBEsol": 3.28, "RPBE": 2.94}, "log10_of_the_hop's_rate_per_s": {"100 °C": {"r²SCAN": 3.1, "PBEsol": 3.6, "RPBE": 3.6, "spread": 0.5}, "400 °C": {"r²SCAN": 7.7, "PBEsol": 8.0, "RPBE": 8.0, "spread": 0.3}}, "in_r²SCAN": {"with_no_vacancy": {"distance_from_the_site_Å": 0.1, "neighbours": {"Ru": {"count": 7, "shortest_Å": 2.41, "mean_Å": 2.8}, "Zr": {"count": 7, "shortest_Å": 3.05, "mean_Å": 3.31}}, "charge_e": 0.37, "volume_Å³": 17.9, "moment_μB": 0.0}, "at_the_start": {"neighbours": {"Ru": {"count": 8, "shortest_Å": 2.46, "mean_Å": 2.87}, "Zr": {"count": 6, "shortest_Å": 3.12, "mean_Å": 3.33}}, "charge_e": 0.52, "volume_Å³": 17.7, "moment_μB": 0.0, "atoms_near": "Ru 0.66 -1.95 -1.35; Ru -2.56 -0.28 -0.03; Ru 1.48 1.02 -1.89; Ru -1.46 2.08 0.63; Ru 1.53 -0.08 2.30; Ru 2.88 0.86 0.27; Zr -1.89 1.18 -2.19; Zr 0.70 2.40 2.04; Zr 2.25 -2.13 0.95; Zr 0.34 3.10 -1.04; Zr -1.48 -2.96 0.57; Ru -0.16 -0.43 -3.40; Ru -0.01 -2.23 2.64"}, "at_the_top": {"neighbours": {"Ru": {"count": 7, "shortest_Å": 2.43, "mean_Å": 2.81}, "Zr": {"count": 5, "shortest_Å": 2.99, "mean_Å": 3.34}}, "charge_e": 0.47, "volume_Å³": 18.8, "moment_μB": 0.0, "atoms_near": "Ru -2.18 -0.31 -1.02; Ru 0.62 -2.11 1.29; Ru -1.04 2.29 -0.56; Ru 2.35 0.14 1.15; Ru 0.32 0.18 2.86; Zr 1.16 2.62 0.87; Ru 0.96 -1.65 -2.52; Zr -0.97 -2.95 -0.75; Zr 2.75 -1.94 -0.40; Ru 3.06 1.06 -1.15; Zr -1.61 1.86 2.48"}, "moving_most_across_the_top": "the guest", "at_the_end": {"neighbours": {"Ru": {"count": 8, "shortest_Å": 2.5, "mean_Å": 2.74}, "Zr": {"count": 5, "shortest_Å": 3.11, "mean_Å": 3.3}}, "charge_e": 0.56, "volume_Å³": 17.0, "moment_μB": 0.0}, "jump_Å": 2.74, "neighbours_left_behind": 8, "other_atoms_that_moved_over_1_Å": [], "band": [[0.0, 0.0], [0.1, 0.03], [0.6, 0.27], [1.3, 0.66], [1.9, 0.51], [2.5, 0.04], [2.7, -0.11]], "moved_with_spin": false, "rise_in_the_cell's_pressure_from_start_to_top_GPa": -0.11, "estimated_change_at_a_relaxed_volume_eV": {"barrier": -0.01}}}, {"hop": 4, "cell": 3, "between_sites_of": "Ru", "barrier_eV": {"r²SCAN": 1.93, "PBEsol": 1.82, "RPBE": 1.84}, "end_over_start_eV": {"r²SCAN": 0.94, "PBEsol": 0.89, "RPBE": 0.83}, "substitution_energy_eV": {"r²SCAN": 1.51, "PBEsol": 1.23, "RPBE": 1.34}, "binding_to_the_vacancy_eV": {"r²SCAN": -0.4, "PBEsol": -0.51, "RPBE": -0.37}, "activation_over_the_host's_own_atom_eV": {"r²SCAN": 0.87, "PBEsol": 0.84, "RPBE": 0.83}, "barrier_of_the_host's_own_atom_eV": {"r²SCAN": 1.46, "PBEsol": 1.49, "RPBE": 1.38}, "vacancy's_formation_energy_with_no_guest_eV": {"PBEsol": 0.85, "RPBE": 0.92}, "log10_of_the_hop's_rate_per_s": {"100 °C": {"r²SCAN": -13.2, "PBEsol": -11.7, "RPBE": -11.9, "spread": 1.5}, "400 °C": {"r²SCAN": -1.3, "PBEsol": -0.5, "RPBE": -0.6, "spread": 0.8}}, "in_r²SCAN": {"with_no_vacancy": {"distance_from_the_site_Å": 0.2, "neighbours": {"Ru": {"count": 4, "shortest_Å": 2.57, "mean_Å": 2.76}, "Zr": {"count": 8, "shortest_Å": 2.8, "mean_Å": 2.97}}, "charge_e": -0.89, "volume_Å³": 21.7, "moment_μB": 0.0}, "at_the_start": {"neighbours": {"Ru": {"count": 3, "shortest_Å": 2.56, "mean_Å": 2.83}, "Zr": {"count": 8, "shortest_Å": 2.8, "mean_Å": 2.93}}, "charge_e": -1.41, "volume_Å³": 25.2, "moment_μB": 0.0, "atoms_near": "Ru -2.07 1.45 0.38; Ru 0.45 2.46 0.67; Zr 0.55 1.93 -1.95; Zr -1.89 -0.20 -2.09; Zr 2.12 0.61 1.77; Zr 0.76 -2.15 1.71; Zr -2.33 -1.25 1.09; Zr 2.28 -1.00 -1.45; Zr -0.76 0.53 3.07; Zr -0.53 -2.86 -1.37; Ru 2.89 1.49 -0.74"}, "at_the_top": {"neighbours": {"Ru": {"count": 1, "shortest_Å": 3.31, "mean_Å": 3.31}, "Zr": {"count": 9, "shortest_Å": 2.5, "mean_Å": 3.08}}, "charge_e": -1.56, "volume_Å³": 28.5, "moment_μB": 0.0, "atoms_near": "Zr -1.40 -2.08 -0.04; Zr 2.64 0.29 -0.18; Zr -2.58 0.88 -0.61; Zr 0.09 2.76 -0.51; Zr 1.18 1.54 2.42; Zr -1.22 -0.73 -2.97; Ru 1.01 0.90 -3.02; Zr 0.28 -1.23 3.19; Zr -2.53 -0.09 2.37; Ru 2.70 -1.56 1.71; Ru 0.95 -3.43 -0.53"}, "moving_most_across_the_top": "the guest", "at_the_end": {"neighbours": {"Ru": {"count": 3, "shortest_Å": 2.45, "mean_Å": 2.82}, "Zr": {"count": 8, "shortest_Å": 2.73, "mean_Å": 3.07}}, "charge_e": -0.96, "volume_Å³": 25.8, "moment_μB": 0.0}, "jump_Å": 2.86, "neighbours_left_behind": 6, "other_atoms_that_moved_over_1_Å": ["Zr 1.3"], "band": [[0.0, 0.0], [0.1, 0.16], [0.3, 0.5], [0.9, 1.35], [1.8, 1.87], [2.6, 1.69], [3.0, 1.55], [3.1, 1.52], [3.2, 1.37], [3.1, 1.03], [2.9, 0.92]], "moved_with_spin": false, "rise_in_the_cell's_pressure_from_start_to_top_GPa": -0.38, "estimated_change_at_a_relaxed_volume_eV": {"barrier": -0.02}}, "notes_on_the_results": {"doubts": ["At the end, a host atom lies over 1 Å from its place in the hop of the host's own atom."]}}], "run_times": ["r²SCAN relaxations and elastic bands in our DFT code, for a hop into a vacancy (99 atoms): 54 s on one H100.", "searches for lower electronic states, and single points in r²SCAN, PBEsol and RPBE, in our DFT code, 6 runs (99 to 100 atoms): 42 to 120 s each on one H200.", "a search for paths on the learned potential PET-MAD-S 1.6, 4 runs (99 atoms): 406 to 733 s each on 4 vCPUs (AMD EPYC, Intel Xeon).", "r²SCAN relaxations and elastic bands in our DFT code, for a hop into a vacancy, 4 runs (99 atoms): 608 to 1,201 s each on 16 vCPUs (AMD EPYC 9755, Intel Xeon, Intel Xeon 6975P-C).", "searches for lower electronic states, and single points in r²SCAN, PBEsol and RPBE, in our DFT code, 8 runs (99 to 100 atoms): 673 to 7,102 s each on 16 vCPUs (AMD EPYC 9755, AMD EPYC 9R45, Intel Xeon, Intel Xeon 6975P-C).", "r²SCAN relaxations in our DFT code, of a guest on the host's site, 4 runs (100 atoms): 144 to 318 s each on 8 vCPUs (AMD EPYC).", "r²SCAN relaxations and elastic bands in our DFT code, for a hop into a vacancy, 3 runs (99 atoms): 30 to 33 s each on one H200.", "r²SCAN relaxation of an element's crystal in our DFT code, 3 runs (1 to 2 atoms): 9 to 12 s each on 8 vCPUs (AMD EPYC).", "PBEsol relaxation of an element's crystal in our DFT code, 3 runs (1 to 2 atoms): 7 to 9 s each on 8 vCPUs (AMD EPYC).", "RPBE relaxation of an element's crystal in our DFT code, 3 runs (1 to 2 atoms): 8 to 9 s each on 8 vCPUs (AMD EPYC).", "searches for lower electronic states, and single points in r²SCAN, PBEsol and RPBE, in our DFT code (100 atoms): 48 s on one H100."]}